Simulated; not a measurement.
{"formula": "YHfP2", "space_group": "R-3m", "property": "optical response and colour of a metal", "method": {"name": "r²SCAN", "program": "dft", "known_error": "In our tests on 21 metals, its reflectance near 633 nm missed the measured one by 4 percentage points in the median, but by 19 to 28 in copper, TiN and AuAl₂, and in an earlier test by 38 in VN."}, "notes": ["The spectrum is that of independent particles, without local fields or spin–orbit coupling. The free electrons' damping isn't calculated, but taken as 0.1 eV. The transitions between bands are smeared by 0.1 eV, and their lifetimes, which would smooth peaks and dips, are left out.", "A reflectance is a flat surface's at normal incidence, and the colour is that of its mirror reflection in daylight. They and ε are means over polarisations. The film is free-standing and has that mean ε, and the sunlight is AM1.5G. The sphere is far smaller than the wavelength, and a value for a range is a mean over photon energy. The dip is the lowest clear local minimum from 390 to 750 nm, and its place is only rough.", "The lowest plasmon is taken as the first energy at which ε₁ rises through zero with an ε₂ under 2, or under 5 if that zero is sharp. The strongest peak of energy loss can lie far higher. Over 8 eV ε₁ often grazes zero, so the plasmon can be many eV wide, and another zero could have counted. Its energy hasn't been tested against measurement."], "values": {"unscreened_plasma_energy_of_free_electrons_eV": 5.26, "least_unscreened_plasma_energy_over_polarisations_eV": 5.14, "polarisation_of_plasmon_and_onset": "none, as they are those of the mean ε", "lowest_plasmon_eV": 18.08, "interband_onset_eV": null, "reflectance_percent": {"450 nm": 38, "550 nm": 31, "633 nm": 28, "650 nm": 28}, "permittivity_at_633_nm": {"ε1": 4.9, "ε2": 6.5}, "dip_in_reflectance": {"wavelength_nm": 700, "reflectance_percent": 27}, "interband_ε2": {"0.5 eV": 12, "0.75 eV": 9.2, "1 eV": 6.6, "1.25 eV": 5.1, "1.5 eV": 4.7, "2 eV": 6.2, "3 eV": 11, "5 eV": 9.8}, "colour_CIELAB": {"L*": 63, "a*": 0, "b*": -8, "C*": 8}, "sunlight_absorbed_by_an_opaque_piece_percent": 53, "daylight_through_a_10_nm_film_percent": 48, "width_of_hyperbolic_range_eV": 0.0, "absorption_of_a_small_sphere_in_water_um2_per_um3": {"400 to 700 nm": 13, "700 to 1350 nm": 15}, "mean_interband_ε2_from_800_to_2500_nm": 6.8}, "structure": {"cell": {"a": 3.826, "c": 18.971}, "sites": [["Y", "3a", 0, 0, 0], ["Hf", "3b", 0, 0, 0.5], ["P", "6c", 0, 0, 0.2437]], "relaxed_in": "r²SCAN", "starting_structure": "a calculated one from the Alexandria database"}, "ground_state": {"method": "r²SCAN", "program": "dft", "energy_above_hull_meV_per_atom": 14, "magnetic_order": "none"}, "notes_on_the_results": {"notes": ["The free electrons' plasma energy is 5.26 eV (5.3 across c and 5.1 along c). The mean ε₁ first rises through zero at 1.55 eV, but with an ε₂ of 5.5 that is too damped to count as a plasmon. The lowest zero that is sharp, or has little loss, is the plasmon at 18.08 eV.", "Up to 8 eV, the mean ε₂ of the transitions between bands has a local peak of 12 at 2.9 eV. It is already over 1 at 0.3 eV, the lowest energy that is looked at, so no onset is given. A clear window, in which it stays under 1 just above the plasmon, is looked for only where the plasmon lies under 5 eV.", "Between 0.5 and 5 eV, a small sphere of it in water absorbs with its most prominent peak at 1.42 eV, where its cross-section for each volume is 26 μm² per μm³ and ε is −2.8 + 5.5i for the polarisation that absorbs most. By 5 eV that cross-section has risen further, to 39. The sphere's plasmon needs ε₁ near −3.5 and a small ε₂.", "From 5.56 eV to 5.79 eV, ε₁ is negative for one polarisation and positive for another, and that is the widest of several such stretches. But to count as hyperbolic it has to be larger in size than ε₂ in both, and no such range is 0.05 eV wide. Within that stretch it comes nearest at 5.60 eV, where ε is 0.27 + 9.6i across c and −0.35 + 10i along c."]}, "run_times": {"this_property": ["r²SCAN single point with independent-particle optics (4 atoms, 864 k-points, 58 bands, k·p interpolation between the k-points): 33 s on 4 vCPUs (AMD EPYC)."]}}